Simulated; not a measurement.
{"formula": "Sr2NiTeO6", "space_group": "Fm-3m", "property": "surface energy and band edges", "of": {"face": "(1 0 0)", "terminations": ["Sr2O2, with NiTeO4 at 1.98 Å beneath it as cut", "NiTeO4, with Sr2O2 at 1.98 Å beneath it as cut"]}, "method": {"name": "r²SCAN+U (U = 2.4 eV on Ni) on a slab, with HSE06 for the band edges that are marked so", "program": "dft"}, "notes": ["The cut breaks 25.5 Sr–O (2.80 Å), 3.2 Ni–O (2.04 Å) and 3.2 Te–O (1.91 Å) bonds per nm², for the two new faces together.", "The slab's two sides differ, so its energy and stress are their means, and any pair of numbers is in the order of the terminations.", "With a U, the d or f electrons at a face may have several states, and no other was sought.", "The slab is bare and stoichiometric. A learned potential (PET-OMat) chose its cut and starting positions, from which r²SCAN+U relaxed it, with its middle held.", "The values leave out spin–orbit coupling.", "The remaining notes are on the crystal's structure and ground state.", "In our tests on oxides of divalent Mn or Ni, the gap in r²SCAN with a U was mostly too narrow, by up to 1.8 eV.", "r²SCAN+U can choose the wrong magnetic order, or give one to a crystal that really has none."], "caution": "Some of these results are doubtful; see the notes after them.", "values": {"mean_surface_energy_J_per_m2": null, "ionisation_energy_eV": null, "electron_affinity_eV": null}, "structure": {"cell": {"a": 7.917}, "sites": [["Sr", "8c", 0.25, 0.25, 0.25], ["Ni", "4a", 0, 0, 0], ["Te", "4b", 0.5, 0.5, 0.5], ["O", "24e", 0.2583, 0, 0]], "relaxed_in": "r²SCAN+U (U = 2.4 eV on Ni)", "starting_structure": "a calculated one from the Materials Project", "slab": {"atoms": 60, "thickness_A": 23.7, "surface_cell": {"a": 5.6, "b": 5.6, "gamma": 90.0}}}, "ground_state": {"method": "r²SCAN+U", "program": "dft", "energy_above_hull_meV_per_atom": 10, "magnetic_order": "antiferromagnetic"}, "notes_on_the_results": {"notes": ["The slab, or the cell that it's set against, may not have kept the crystal's state of spins and orbitals, since the slab has under a quarter of that cell's gap. So its figures are unreliable, and none is given as a value.", "The remaining notes are on the crystal's structure and ground state.", "The crystal lies 10 meV per atom above another structure of this formula, one from the Materials Project in space group C2/m."], "on_the_method": {"known_error": "None applies, since it gives no value."}}, "run_times": {"this_property": ["The learned potential PET-OMat, first guess at the structure, which DFT may not use (20 atoms): 9 s on 4 vCPUs (AMD EPYC).", "The learned potential PET-OMat, screening and relaxations of candidate slabs, 4 runs: from 69 s (at most 96 atoms, 1 face) to 5.7 min (at most 96 atoms, 6 faces) on 16 vCPUs, summing to 14 min.", "r²SCAN+U relaxation in a fixed cell, 8 runs (spin-polarised, cell with vacuum): from 35 s (40 atoms, 9 k-points, 5 steps) to 4.5 min (100 atoms, 6 k-points, 7 steps) on 16 vCPUs, summing to 13 min.", "r²SCAN+U single point, 11 runs (spin-polarised, cell with vacuum): from 25 s (40 atoms, 25 k-points) to 4.4 min (100 atoms, 12 k-points) on 16 vCPUs (Intel Xeon), summing to 14 min.", "r²SCAN+U single point, 6 runs (spin-polarised): from 21 s (20 atoms, 5×5×5 k-mesh) to 80 s (40 atoms, 6 k-points, cell with vacuum) on 4 vCPUs (Intel Xeon), summing to 4.4 min.", "r²SCAN+U single point with band energies, 4 runs (spin-polarised, cell with vacuum): from 79 s (60 atoms, 12 k-points, bands at 22 k-points) to 9.8 min (100 atoms, 12 k-points, bands at 18 k-points) on 16 vCPUs (Intel Xeon), summing to 15 min.", "r²SCAN+U single point with band energies (20 atoms, 32 k-points, bands at 1 k-point, spin-polarised): 17 s on 4 vCPUs (Intel Xeon).", "HSE06 single point with band energies (20 atoms, 32 k-points, bands at 1 k-point, spin-polarised): 36 s on 16 vCPUs (AMD EPYC).", "HSE06 single point, 4 runs (spin-polarised, cell with vacuum): from 3.0 min to 4.7 min (both of those: 40 atoms, 9 k-points) on 16 vCPUs (Intel Xeon), summing to 15 min.", "Together these used 19 vCPU-hours.", "These runs were for 4 cuts of its faces together."]}}